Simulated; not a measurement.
{"material": "A free film of polar orthorhombic (Pca2₁) HfO2 with (001) faces, 6 layers of cations thick, in a 1×2 cell, at its crystal's own lattice, with 1 × (F⁻ added on the polarisation's positive face and O replaced by F on its negative one) in the cell", "series": ["A free film of polar orthorhombic (Pca2₁) HfO2 with (001) faces, 6 layers of cations thick, in a 1×2 cell, at its crystal's own lattice. What changes is what cancels the polarisation's bound charge.", "A free film of a compound in the phase polar orthorhombic (Pca2₁) with (001) faces, 6 layers of cations thick, in a 1×2 cell, at its crystal's own lattice, with 1 × (F⁻ added on the polarisation's positive face and O replaced by F on its negative one) in the cell. What changes is the compound.", "A free film of polar orthorhombic (Pca2₁) HfO2 with (001) faces, 6 layers of cations thick, in a 1×2 cell, at its crystal's own lattice, with n × (F⁻ added on the polarisation's positive face and O replaced by F on its negative one) in the cell. What changes is the number n."], "method": "Plane-wave PAW DFT in VASP 6.6.1, with static nuclei and a 600 eV cutoff, on a neutral periodic film of Hf24O47F2 with 14 Å of vacuum and a dipole correction. It was cut from the crystal's r²SCAN+rVV10 structure (indexed on a cell of 5.225, 5.015 and 5.038 Å at 90.0°, 90.0° and 90.0°), with a face of 5.015 × 10.449 Å at 90.0°. Energies are on a 2×1 k-mesh that is shifted off Γ. Levels are on a 2×1 one with Γ, which can miss a band's edge, and so are HSE06's energies, as differences from r²SCAN+rVV10's. One-shot HSE06 is HSE06's energy and levels on r²SCAN+rVV10's orbitals, without self-consistency. There is no vibrational energy, substrate or electrode. The learned potential PET-MAD, with an electrostatic term of ours, relaxed 782 arrangements of a face on 1 cut of the crystal, with the inside held, and then 48 whole films. It also relaxed 3 starts made from the forms that like films take at another thickness or strain, in a smaller cell or in a like compound. This film comes from such a start. With steps from PET-MAD, r²SCAN+rVV10 relaxed 7 structures, and this is the lowest that keeps the phase. The others ended +0.03, +0.24, +0.27, +0.30, +0.30 and +0.44 eV from it. No larger cell was searched, and no other phase unless this film or a like one fell into it. Its cations were cut only as they can be in the face's smallest cell. Every atom was free, with no symmetry. The other functionals' values are single points on that structure and on its crystal's. By our own marks, a film keeps its phase if at most a twentieth of its middle layers' bonds break, as few are new, and as vectors they lie within 0.35 Å of the crystal's on average. A bond that moves by over 1.2 Å counts as broken.", "known_errors": ["We have no measured energy for this sort of ending.", "The crystals' ionisation energies in HSE06, one-shot or self-consistent, against 9 from photoemission on oxides and GaN: 7% off on average (our mark is 10%), and 3 are too large in size; the changes between them are 71% off (mark 50%), and 24 of 27 go the right way. This missed our marks.", "A search with twice the effort, from another seed, found a lower form, by over 0.02 J/m², in 3 of 34 films with an ending or moved ions that keep their phase. The largest gain was 0.09 J/m², or 8% of their mean surface energy.", "The records give the forms so found, but a film with no such start may have missed as much.", "In PBEsol, Quantum ESPRESSO's energies for each area differ from VASP's by 1.1% on average, in 82 of our bare films.", "On average over the 348 of our bare HfO2 films that had both, one-shot HSE06 differs from self-consistent HSE06 by 0.3% in the energy for each area, +0.05 eV (+0.6%) in the ionisation energy and +0.13 eV (+2.5%) in the gap.", "Another code, our DFT code, with its own PAW files, puts the polar, antipolar and tetragonal crystals' r²SCAN+rVV10 energies over the monoclinic's within 2.1 meV per cation of VASP's, and within 3.5%."], "doubts": ["Some of these results are doubtful; see the notes after them."], "thickness_at_the_crystal's_density_nm": 1.51, "r²SCAN+rVV10_phase": "Of the 84 bonds that its middle has as cut, it has broken 2, and it has made 2 new. As vectors they lie 0.27 Å from the crystal's. The coordination there is 6.6. So it keeps its phase.", "energies": {"about": "The film's energy over that of its crystal and the gases, for the area of its two faces, so it's their mean. The cell takes up 2 HF and gives off 1 H2O, as free molecules at 0 K.", "excess_energy_J_per_m2": {"r²SCAN+rVV10": 1.81, "r²SCAN": 1.539, "PBEsol": 1.455, "LDA": 1.679, "one-shot HSE06": 1.397, "HSE06": 1.391, "spread_as_percent_of_the_main_value": 23}, "the_compound's_usual_phase": "monoclinic (P2₁/c)", "the_film's_energy_over_that_phase's_crystal_and_the_gases_meV_per_cation": {"r²SCAN+rVV10": 538.0, "r²SCAN": 481.2, "PBEsol": 456.6, "LDA": 506.1, "one-shot HSE06": 452.5, "HSE06": 451.4}, "its_own_crystal's_part_of_that_meV_per_cation": {"r²SCAN+rVV10": 44.8, "r²SCAN": 61.7, "PBEsol": 60.0, "LDA": 48.6, "one-shot HSE06": 71.9, "HSE06": 72.4}, "energy_of_the_change_from_the_bare_film_eV": {"for": "each pair of charges", "r²SCAN+rVV10": -0.529, "r²SCAN": -0.199, "PBEsol": -0.276, "LDA": -0.868, "one-shot HSE06": 0.091, "HSE06": 0.094, "methods_agree_on_the_sign": "no"}}, "r²SCAN+rVV10_stress": {"about": "The film's stress beyond its crystal's, as the mean of its two faces. It's positive where a face would shrink, and x is along the cell's first axis.", "excess_stress_N_per_m": {"xx": -1.68, "yy": 2.42, "xy": 1.1}}, "r²SCAN+rVV10_polarisation": {"the_crystal's_bound_charge_by_formal_charges": "1.82 e on each face of the cell (56 μC/cm²), positive on the bottom", "opposite_charge_of_the_moved_ions_e": 1, "cations'_mean_shift_against_the_anions_along_x_y_and_the_normal_A": {"in_the_crystal": [0.0, 0.0, -0.287], "in_the_film's_middle": [-0.048, -0.009, -0.17]}, "about_that_shift": "The film's is the crystal's, plus the mean change in each middle cation's offset from the centre of the 8 anions that are its nearest in the unstrained crystal.", "that_shift_in_the_middle_along_the_crystal's_as_percent_of_it": 59}, "levels_eV": {"the_top's_vacuum_over_the_bottom's": {"r²SCAN+rVV10": -0.44, "r²SCAN": -0.44, "PBEsol": -0.4, "LDA": -0.39, "HSE06": -0.51}, "about_the_edges": "Against the vacuum beside each face. The film's own edges are its last filled and first empty levels, wherever in the film they lie. The crystal's edges are those of the bulk, placed by the mean potential at the middle layers' cations, so they leave out surface states and confinement.", "the_film's_own_edges": {"r²SCAN+rVV10": {"top": {"ionisation_energy": 7.79, "electron_affinity": 3.48}, "bottom": {"ionisation_energy": 8.23, "electron_affinity": 3.92}, "gap": 4.31}, "one-shot HSE06": {"top": {"ionisation_energy": 8.54, "electron_affinity": 3.06}, "bottom": {"ionisation_energy": 8.98, "electron_affinity": 3.5}, "gap": 5.48}, "HSE06": {"top": {"ionisation_energy": 8.47, "electron_affinity": 3.16}, "bottom": {"ionisation_energy": 8.98, "electron_affinity": 3.67}, "gap": 5.31}}, "the_crystal's_edges": {"r²SCAN+rVV10": {"top": {"ionisation_energy": 7.97, "electron_affinity": 2.96}, "bottom": {"ionisation_energy": 8.42, "electron_affinity": 3.41}, "gap": 5.01}, "one-shot HSE06": {"top": {"ionisation_energy": 8.73, "electron_affinity": 2.45}, "bottom": {"ionisation_energy": 9.17, "electron_affinity": 2.9}, "gap": 6.27}, "HSE06": {"top": {"ionisation_energy": 8.72, "electron_affinity": 2.55}, "bottom": {"ionisation_energy": 9.23, "electron_affinity": 3.05}, "gap": 6.18}}}, "r²SCAN+rVV10_structure": {"about": "Coordinations are Hoppe's effective ones, with their weighted bond lengths. An anion's charge is Bader's, with its hydrogens'. A face's anions are those down to 1.2 Å under its outer layer of cations.", "space_group_within_0.05_A": "P1", "its_cut_leaves_two_like_faces": false, "the_crystal": {"coordination": 6.8, "bond_A": 2.131, "bader_charge_e": 2.66, "anions": ["8 O on 3 cations at 2.10 Å, -1.32 e", "8 O on 4 cations at 2.17 Å, -1.34 e"]}, "layers_of_cations_from_the_top": {"coordination": [5.3, 6.7, 6.8, 6.4, 6.7, 5.2], "bond_A": [2.051, 2.143, 2.141, 2.117, 2.126, 2.058], "bader_charge_e": [2.59, 2.66, 2.67, 2.65, 2.65, 2.6]}, "spacings_between_them_A": [2.534, 2.568, 2.538, 2.563, 2.467], "their_changes_from_the_crystal's_percent": [0.6, 1.9, 0.8, 1.7, -2.1], "each_face's_anions_and_any_foreign_ones_inside": {"top": ["1 F on 2 cations at 2.15 Å, -0.77 e", "3 O on 2 cations at 1.96 Å, -1.23 e", "2 O on 3 cations at 2.12 Å, -1.33 e", "1 O on 4 cations at 2.23 Å, -1.36 e"], "bottom": ["1 F on 2 cations at 2.11 Å, -0.74 e", "4 O on 2 cations at 1.96 Å, -1.23 e", "1 O on 3 cations at 2.11 Å, -1.34 e", "2 O on 4 cations at 2.25 Å, -1.37 e"]}, "cell_A": [[5.015, 0.0, 0.0], [0.0, 10.449, 0.0], [0.0, 0.0, 29.2]], "fractional_positions": {"O": "0.4228 0.3380 0.7607; 0.9841 0.1161 0.7554; 0.4551 0.6239 0.7551; 0.9177 0.3642 0.7000; 0.1102 0.9026 0.6918; 0.4933 0.1190 0.6854; 0.4223 0.3714 0.6725; 0.0729 0.6525 0.6707; 0.5656 0.6055 0.6692; 0.5911 0.8634 0.6661; 0.9906 0.1264 0.6636; 0.0610 0.3364 0.6057; 0.0784 0.8432 0.5981; 0.5508 0.1468 0.5937; 0.9576 0.5795 0.5917; 0.5431 0.3993 0.5869; 0.4746 0.6488 0.5838; 0.5521 0.8969 0.5804; 0.0810 0.0884 0.5799; 0.0592 0.4242 0.5166; 0.9438 0.6855 0.5120; 0.0656 0.9298 0.5068; 0.9670 0.1790 0.5068; 0.4780 0.1153 0.5021; 0.5263 0.3675 0.5000; 0.4616 0.6206 0.4965; 0.5472 0.8678 0.4919; 0.0630 0.3184 0.4314; 0.9126 0.5580 0.4313; 0.0826 0.8225 0.4263; 0.5287 0.1310 0.4150; 0.5183 0.3812 0.4109; 0.4534 0.6298 0.4094; 0.0362 0.0859 0.4045; 0.5535 0.8824 0.4040; 0.9442 0.6662 0.3506; 0.0264 0.4046 0.3448; 0.0202 0.8927 0.3364; 0.4422 0.1222 0.3312; 0.5049 0.3628 0.3244; 0.4681 0.6218 0.3189; 0.5061 0.8777 0.3126; 0.9383 0.1260 0.3108; 0.9629 0.6015 0.2614; 0.0006 0.3220 0.2549; 0.0005 0.8786 0.2494; 0.4655 0.1086 0.2422", "F": "0.5609 0.8888 0.7525; 0.4954 0.4038 0.2393", "Hf": "0.6064 0.4684 0.7256; 0.2047 0.2340 0.7188; 0.7975 0.0058 0.7126; 0.3548 0.7468 0.7072; 0.7337 0.2694 0.6378; 0.2890 0.9980 0.6297; 0.2719 0.5121 0.6259; 0.7836 0.7333 0.6237; 0.2568 0.2543 0.5492; 0.7704 0.0218 0.5410; 0.7317 0.5191 0.5379; 0.2814 0.7776 0.5373; 0.7274 0.2478 0.4589; 0.2530 0.4847 0.4564; 0.2883 0.9867 0.4513; 0.7512 0.7333 0.4511; 0.2571 0.2560 0.3738; 0.7022 0.5113 0.3656; 0.2891 0.7630 0.3649; 0.7402 0.0191 0.3624; 0.8174 0.7566 0.2905; 0.1951 0.4638 0.2816; 0.2270 0.0049 0.2812; 0.6674 0.2409 0.2753"}}, "notes_on_the_results": {"doubts": ["By formal charges, the crystal's polarisation and any moved ions leave over 11 μC/cm² on each face. So its energy and stress include those of the field and the changed polarisation throughout it, and aren't its faces' own.", "The bare film leaves this phase, so the energy of the change from it includes that, and is only rough. "]}, "run_times": ["a crystal's r²SCAN+rVV10 relaxation in VASP, with steps from PET-MAD, 6 runs (12 atoms): 264 to 519 s each on 8 vCPUs (AMD EPYC).", "a search of the faces with the learned potential PET-MAD, 5 runs (36 to 73 atoms): 316 to 597 s each on 16 vCPUs (AMD EPYC, Intel Xeon).", "a film's r²SCAN+rVV10 relaxation in VASP, with steps from PET-MAD, 17 runs (36 to 73 atoms): 500 to 2,202 s each on 16 vCPUs (AMD EPYC, Intel Xeon).", "relaxations with the learned potential PET-MAD, 3 runs (36 to 73 atoms): 55 to 85 s each on 8 vCPUs (AMD EPYC, Intel Xeon).", "a film's single points in VASP, in r²SCAN+rVV10, r²SCAN, PBEsol and the LDA, with Bader's charges by critic2, 2 runs (36 to 73 atoms): 592 to 1,659 s each on 16 vCPUs (AMD EPYC, Intel Xeon).", "a film's one-shot HSE06 single point in VASP, after one in r²SCAN+rVV10, 2 runs (36 to 73 atoms): 302 to 934 s each on 16 vCPUs (AMD EPYC, Intel Xeon).", "a film's HSE06 single point in VASP, after one in r²SCAN+rVV10, 2 runs (36 to 73 atoms): 1,267 to 5,242 s each on 32 vCPUs (AMD EPYC, Intel Xeon).", "a crystal's single points in VASP, in r²SCAN+rVV10, r²SCAN, PBEsol and the LDA, with Bader's charges by critic2, 3 runs (12 to 24 atoms): 144 to 327 s each on 8 vCPUs (AMD EPYC).", "a crystal's one-shot HSE06 single point in VASP, after one in r²SCAN+rVV10, 4 runs (12 to 24 atoms): 109 to 200 s each on 8 vCPUs (AMD EPYC).", "a crystal's HSE06 single point in VASP, after one in r²SCAN+rVV10, 3 runs (12 to 24 atoms): 583 to 1,399 s each on 32 vCPUs (AMD EPYC).", "a crystal's r²SCAN+rVV10 relaxation in VASP, with steps from PET-MAD, 3 runs (12 to 24 atoms): 415 to 482 s each on 16 vCPUs (AMD EPYC).", "a crystal's single points in VASP, in r²SCAN+rVV10, r²SCAN, PBEsol and the LDA, with Bader's charges by critic2 (12 atoms): 176 s on 16 vCPUs (AMD EPYC).", "a film's relaxation in VASP, with steps from PET-MAD, with no result: 3,354 s on 16 vCPUs (Intel Xeon).", "a crystal's HSE06 single point in VASP, after one in r²SCAN+rVV10 (12 atoms): 427 s on 16 vCPUs (AMD EPYC).", "a molecule's r²SCAN+rVV10 relaxation in VASP, and its single points in the other functionals, 2 runs (2 to 3 atoms): 457 to 496 s each on 16 vCPUs (AMD EPYC)."]}